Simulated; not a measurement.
{"formula": "Ta3NbIn2C2", "space_group": "P3m1", "property": "electric field gradients and quadrupole couplings", "method": {"name": "r²SCAN", "program": "dft", "known_error": "In our tests on 74 crystals, 83 quadrupole couplings of various elements lay typically 10% from the measured ones, and within 25% four times in five, though small ones can be far off."}, "notes": ["The gradients are for atoms at rest. Vzz is the tensor's principal value of largest size. A coupling is the size of eQVzz/h, for the isotope's tabulated quadrupole moment Q (Stone, IAEA, INDC(NDS)-0833, 2021). A site's number counts its element's sites in the structure's order.", "Spin–orbit coupling is left out, which can move the gradients at and beside Ta and In. In our tests it moved some heavy elements' by next to nothing, and Bi's in Bi₂Se₃ by over half."], "values": {"sites": {"Ta1": {"Vzz_1e21_V_per_m2": 11.7, "asymmetry": 0.0, "isotope": "181Ta", "quadrupole_coupling_size_MHz": 896, "highest_NQR_line_MHz": 192}, "Ta2": {"Vzz_1e21_V_per_m2": 10.9, "asymmetry": 0.0, "isotope": "181Ta", "quadrupole_coupling_size_MHz": 832, "highest_NQR_line_MHz": 178}, "Ta3": {"Vzz_1e21_V_per_m2": 10.8, "asymmetry": 0.0, "isotope": "181Ta", "quadrupole_coupling_size_MHz": 830, "highest_NQR_line_MHz": 178}, "Nb": {"Vzz_1e21_V_per_m2": 4.33, "asymmetry": 0.0, "isotope": "93Nb", "quadrupole_coupling_size_MHz": 33.5, "highest_NQR_line_MHz": 5.59}, "In1": {"Vzz_1e21_V_per_m2": -20.3, "asymmetry": 0.0, "Vzz_axis": "along c", "isotope": "115In", "quadrupole_coupling_size_MHz": 379, "highest_NQR_line_MHz": 63.2}, "In2": {"Vzz_1e21_V_per_m2": -19.6, "asymmetry": 0.0, "Vzz_axis": "along c", "isotope": "115In", "quadrupole_coupling_size_MHz": 365, "highest_NQR_line_MHz": 60.9}, "C1": {"Vzz_1e21_V_per_m2": 0.15, "asymmetry": 0.0}, "C2": {"Vzz_1e21_V_per_m2": 0.16, "asymmetry": 0.0}}}, "structure": {"cell": {"a": 3.156, "c": 14.457}, "sites": [["Ta", "1a", 0, 0, 0], ["Ta", "1a", 0, 0, 0.3327], ["Ta", "1b", "1/3", "2/3", 0.499], ["Nb", "1b", "1/3", "2/3", 0.8333], ["In", "1a", 0, 0, 0.6663], ["In", "1b", "1/3", "2/3", 0.1663], ["C", "1c", "2/3", "1/3", 0.4159], ["C", "1c", "2/3", "1/3", 0.918]], "relaxed_in": "r²SCAN", "starting_structure": "a calculated one from the Open Quantum Materials Database"}, "ground_state": {"method": "r²SCAN", "program": "dft", "energy_above_hull_meV_per_atom": 43, "magnetic_order": "none"}, "notes_on_the_results": {"notes": ["By Löwdin's projections, In1's p orbital along the axis of Vzz holds 0.99 electrons, and the two across it 0.65 each on average; In2's p orbital along the axis of Vzz holds 1.01 electrons, and the two across it 0.67 each on average. These counts move charge from anions to cations, so they compare only between sites with like neighbours, and to about 0.03 electron. In our tests such counts followed large changes of a gradient, but not always those of about 10%.", "At Ta1, Ta2, Ta3, Nb, C1 and C2, a coarser mesh of k-points may change the gradient by up to a quarter, or by 0.04 × 10²¹ V/m² where it is small."]}, "run_times": {"this_property": ["r²SCAN single point with electric field gradients, 2 runs (8 atoms): 13 s (2,000 k-points) and 23 s (3,528 k-points) on 16 vCPUs (AMD EPYC).", "r²SCAN single point (8 atoms, 972 k-points): 26 s on 4 vCPUs (AMD EPYC).", "Together these used 11 vCPU-minutes."]}}